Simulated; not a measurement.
{"formula": "LiBa2OsN4", "space_group": "P2_1/m", "property": "electric field gradients and quadrupole couplings", "method": {"name": "r²SCAN", "program": "dft", "known_error": "These runs use the DFT code's usual PAW data, as the ground state did."}, "notes": ["The gradients are for atoms at rest. Vzz is the tensor's principal value of largest size. A coupling is the size of eQVzz/h, for the isotope's tabulated quadrupole moment Q (Stone, IAEA, INDC(NDS)-0833, 2021). A site's number counts its element's sites in the structure's order.", "Spin–orbit coupling is left out, which can move the gradients at and beside Os. In our tests it moved some heavy elements' by next to nothing, and Bi's in Bi₂Se₃ by over half.", "We haven't compared a gradient at Os with measurement, so the known error doesn't cover it.", "The gradients are those of the magnetic state, whose order, uneven filling of the orbitals or slight distortion can give a site a gradient or an asymmetry that the structure's symmetry forbids. Where it makes a site's atoms differ, the largest is given. An NQR line leaves out the hyperfine field of that order, which would split it."], "caution": "The crystal's structure or ground state is in some doubt; see the notes after the results.", "values": {"sites": {"Li": {"Vzz_1e21_V_per_m2": 0.29, "asymmetry": 0.18, "isotope": "7Li", "quadrupole_coupling_size_MHz": 0.28, "highest_NQR_line_MHz": 0.141}, "Ba1": {"Vzz_1e21_V_per_m2": 4.12, "asymmetry": 0.32, "isotope": "137Ba", "quadrupole_coupling_size_MHz": 23.5, "highest_NQR_line_MHz": 11.9}, "Ba2": {"Vzz_1e21_V_per_m2": -8.13, "asymmetry": 0.39, "isotope": "137Ba", "quadrupole_coupling_size_MHz": 46.4, "highest_NQR_line_MHz": 23.8}, "Os": {"Vzz_1e21_V_per_m2": -4.21, "asymmetry": 0.18, "Vzz_axis": "along a", "isotope": "189Os", "quadrupole_coupling_size_MHz": 87.6, "highest_NQR_line_MHz": 44.0}, "N1": {"Vzz_1e21_V_per_m2": -0.4, "asymmetry": 0.79, "isotope": "14N", "quadrupole_coupling_size_MHz": 0.198, "highest_NQR_line_MHz": 0.188}, "N2": {"Vzz_1e21_V_per_m2": -1.6, "asymmetry": 0.75, "isotope": "14N", "quadrupole_coupling_size_MHz": 0.793, "highest_NQR_line_MHz": 0.743}, "N3": {"Vzz_1e21_V_per_m2": -1.06, "asymmetry": 0.31, "isotope": "14N", "quadrupole_coupling_size_MHz": 0.523, "highest_NQR_line_MHz": 0.433}}}, "structure": {"cell": {"a": 6.547, "b": 5.96, "c": 7.501, "beta": 109.95}, "sites": [["Li", "2e", 0.1484, 0.25, 0.3625], ["Ba", "2e", 0.6912, 0.25, 0.4196], ["Ba", "2e", 0.7655, 0.25, 0.9419], ["Os", "2e", 0.212, 0.25, 0.7901], ["N", "2e", 0.3751, 0.25, 0.037], ["N", "2e", 0.378, 0.25, 0.6337], ["N", "4f", 0.0365, 0.0053, 0.7374]], "relaxed_in": "r²SCAN", "starting_structure": "a guess, made by putting other elements into another crystal's structure, and relaxing or resizing it with learned potentials"}, "ground_state": {"method": "r²SCAN", "program": "dft", "energy_above_hull_meV_per_atom": 0, "magnetic_order": "antiferromagnetic"}, "notes_on_the_results": {"notes": ["By Löwdin's projections in the DFT code, Os's d orbitals hold 6.00 electrons, and dxy + dx²−y² − (dxz + dyz)/2 − dz² is −0.06, with z along the axis of Vzz. These counts move charge from anions to cations, so they compare only between sites with like neighbours, and to about 0.03 electron. A positive imbalance makes Vzz more positive, but uneven p orbitals, which aren't counted, often outweigh it.", "At Li, Ba1, Ba2, N1, N2 and N3, a coarser mesh of k-points may change the gradient by up to a quarter, or by 0.04 × 10²¹ V/m² where it is small.", "The remaining notes are on the crystal's structure and ground state.", "Only some starts reach its moments, and DFT often gives such a metal moments that the real one lacks, so this one's may not be real."]}, "run_times": {"this_property": ["r²SCAN single point with electric field gradients (32 atoms, 196 k-points, spin-polarised): 56 s on 16 vCPUs (Intel Xeon).", "r²SCAN single point with electric field gradients on a coarser k-mesh as a check (32 atoms, 96 k-points, spin-polarised): 91 s on 16 vCPUs (Intel Xeon).", "r²SCAN single point (32 atoms, 168 k-points, spin-polarised): 70 s on 16 vCPUs (AMD EPYC).", "Together these used 58 vCPU-minutes."]}}